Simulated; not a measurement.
{"formula": "YZrB4", "space_group": "Immm", "property": "plasma frequency and Fermi velocity", "method": {"name": "r²SCAN", "program": "The DFT code and BoltzTraP2 26.3.1", "known_error": "In our tests on 28 metals, its plasma frequencies missed the measured ones by 13% in the median and were mostly too high, most of all in the magnets Fe and FeSn, at 1.7 and 2.6 times the measured."}, "notes": ["BoltzTraP2 interpolated the bands from 450 irreducible k-points. The sums over the Fermi surface are at 300 K, without spin–orbit coupling. The plasma frequency is Drude's, unscreened. All electrons are taken to have one mean free path λ, which isn't calculated. Correlations that make electrons heavier are left out."], "structure": {"cell": {"a": 3.226, "b": 5.599, "c": 7.408}, "sites": [["Y", "2a", 0, 0, 0], ["Zr", "2c", 0.5, 0.5, 0], ["B", "8l", 0, 0.3337, 0.2487]], "relaxed_in": "r²SCAN", "starting_structure": "a calculated one from the Alexandria database"}, "values": {"plasma_frequency_eV": 4.92, "rms_fermi_velocity_1e5_m_per_s": 7.11, "resistivity_times_mean_free_path_1e-16_ohm_m2": 14.9, "lowest_plasma_frequency_eV": 4.77, "highest_plasma_frequency_eV": 5.03, "resistivity_times_mean_free_path_along_best_axis_1e-16_ohm_m2": 14.2, "resistivity_times_mean_free_path_along_worst_axis_1e-16_ohm_m2": 15.9}, "ground_state": {"method": "r²SCAN", "program": "dft", "energy_above_hull_meV_per_atom": 32, "magnetic_order": "none"}, "notes_on_the_results": {"notes": ["The plasma frequency is 5.03 eV along a, 4.95 along c and 4.77 along b, with a root mean square of 4.92. On their own k-mesh, these sums have 0.20 states per eV and atom at the Fermi level.", "The resistivity times λ is 14.2 × 10⁻¹⁶ Ω m² along a, 14.8 along c and 15.9 along b, with a harmonic mean of 14.9.", "The remaining notes are on the crystal's structure and ground state.", "The crystal lies 32 meV per atom above another structure of this formula, one from OQMD in space group P6/mmm."]}, "run_times": {"this_property": ["r²SCAN single point with band energies, 3 runs (6 atoms, 720 k-points): from 14 s (bands at 200 k-points) to 18 s (bands at 320 k-points) on 4 vCPUs (Intel Xeon), summing to 50 s.", "BoltzTraP2, band interpolation and Boltzmann transport, 2 runs (6 atoms, 3 bands): 7 s (200 irreducible k-points) and 9 s (450 irreducible k-points) on 4 vCPUs (AMD EPYC).", "Together these used 4.4 vCPU-minutes."]}}